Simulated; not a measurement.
{"formula": "Ag2ZnGeS4", "space_group": "Pmn2_1", "property": "orbital make-up of the electronic states", "method": {"name": "r²SCAN, with Löwdin's projections of the states", "program": "our DFT code", "known_error": "In our tests on 61 crystals, our DFT code and VASP agreed within 0.05 eV on a centre and 1 point on a share nine times in ten, but another choice of orbitals often changes a share by 10 to 60% of itself, and typically moves a centre by 0.1 eV, or by 0.3 for an early metal's d and 0.7 for a metal's p."}, "notes": ["Our DFT code projects the states on free atoms' orbitals, made orthogonal by Löwdin's method, and our own script averages over energy, so counts and shares are approximate.", "A shell's centre is the mean energy of the middle 80% of its filled states, over all its element's atoms, and its marks are the means around their 10% and 90% points. Its count includes its share of the bonds, so a formally empty shell has one too.", "In our tests against measurement (in arXiv:1505.05245 and arXiv:2007.11150), r²SCAN put the d states of Zn and Cd 1.6 to 3.2 eV too high.", "Energies are from the valence-band top, and states are counted down to −12 eV, or −17 for Zn 3d, Ge 4s, Ge 4p and S 3p. A shell may have gaps between its marks, so its centre is a mean and needn't be a level. Weight in a distant band can pull a mark far out, and the centre too.", "The shares of the highest filled and the lowest empty state are means over any states that are degenerate with them. Those within 0.3 eV can differ, since a flatter band nearby can outweigh that state.", "The remaining notes are on the crystal's structure and ground state.", "r²SCAN puts Cu's and Ag's filled d levels too high, so such a compound's gap is typically 0.6 to 1.1 eV too narrow, and can close."], "caution": "Some of these results are doubtful; see the notes after them.", "values": {"filled_shells": {"Ag 4d": {"electrons_per_atom": 9.8, "centre_eV": -3.14, "lower_mark_eV": -4.5, "upper_mark_eV": -1.3}, "Zn 3d": {"electrons_per_atom": 10.0, "centre_eV": -6.84, "lower_mark_eV": -7.0, "upper_mark_eV": -6.1}, "Ge 4s": {"electrons_per_atom": 1.2, "centre_eV": -10.74, "lower_mark_eV": -14.7, "upper_mark_eV": -6.8}, "Ge 4p": {"electrons_per_atom": 2.2, "centre_eV": null, "lower_mark_eV": null, "upper_mark_eV": -2.5}, "S 3p": {"electrons_per_atom": 4.9, "centre_eV": -3.27, "lower_mark_eV": -6.2, "upper_mark_eV": -0.8}}, "shares_within_0.3_eV_of_the_valence_band_top_percent": {"S 3p": 73, "Ag 4d": 23, "Zn 3d": 1, "Ge 4p": 1, "the rest": 2}, "shares_within_0.3_eV_of_the_conduction_band_bottom_percent": {"S 3p": 22, "Ge 4s": 18, "Ag 4d": 2, "Ge 4p": 1, "the rest": 57}, "shares_of_the_highest_filled_state_percent": {"S 3p": 75, "Ag 4d": 23, "Zn 3d": 1, "the rest": 1}, "shares_of_the_lowest_empty_state_percent": {"Ge 4s": 18, "S 3p": 14, "Ag 4d": 2, "Ge 4p": 1, "the rest": 67}}, "structure": {"cell": {"a": 7.454, "b": 7.086, "c": 6.503}, "sites": [["Ag", "4b", 0.242, 0.1668, 0], ["Zn", "2a", 0, 0.3572, 0.4791], ["Ge", "2a", 0, 0.6607, 0.9846], ["S", "2a", 0, 0.3774, 0.8408], ["S", "2a", 0, 0.6516, 0.3269], ["S", "4b", 0.2446, 0.823, 0.8866]], "relaxed_in": "r²SCAN", "starting_structure": "a calculated one from the Alexandria database"}, "ground_state": {"method": "r²SCAN", "program": "our DFT code", "energy_above_hull_meV_per_atom": 13, "magnetic_order": "none"}, "notes_on_the_results": {"notes": ["Part of Ge 4p lies far down, among the s bands, which pull its lower mark down to −13.3 eV, and can pull its centre too, which comes out at −6.99 eV, so neither is given as a value.", "The rest of the states lies in shells that aren't named, such as most elements' outer s, or in no orbital, as between the atoms. At the conduction-band bottom it is so large that the named shells are a poor description. Most metals' empty p shells aren't projected on, so their neighbours' counts and shares take in part of that weight.", "The remaining notes are on the crystal's structure and ground state.", "The crystal lies 13 meV per atom above another structure of this formula, one from the Materials Project in space group I-4."]}, "run_times": {"this_property": ["Our DFT code, r²SCAN single point with density of states (16 atoms, 4×4×4 k-mesh, 576-point k-mesh for the density of states): 44 s on 16 vCPUs (AMD EPYC)."]}}